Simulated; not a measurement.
{"formula": "N2O", "space_group": "Pnma", "property": "spin–orbit splittings at the band edges", "method": {"name": "r²SCAN with spin–orbit coupling", "program": "dft", "known_error": "In our tests on 11 semiconductors with no atom heavier than tellurium, r²SCAN's split-off energies were typically 5% under the measured ones (in Carrier and Wei, arXiv:cond-mat/0403409), while its gaps are usually too narrow, and its spin splittings have had only one test against measurement (Sakano et al., arXiv:1205.3005)."}, "notes": ["The bands, and so the gap, were made self-consistent with spin–orbit coupling, with no atom moved.", "The crystal has an inversion, which with time reversal keeps every level twofold, so no band's spins are split.", "Coordinates of k are in the reciprocal axes of the conventional cell.", "The remaining notes are on the crystal's structure and ground state.", "In a crystal of molecules, the gap in r²SCAN+rVV10 was typically 35 to 45% narrower than by G₀W₀ in our tests."], "caution": "The crystal's structure or ground state is in some doubt; see the notes after the results.", "values": {"r²SCAN_gap_without_the_coupling_eV": 6.37, "r²SCAN_gap_with_the_coupling_eV": 6.37, "valence_top_at": "Γ", "conduction_bottom_at": "near k = (0, 0.42, 0)", "valence_spin_splitting_meV": 0, "valence_spin_splitting_coefficient_α_eV_Å": 0, "conduction_spin_splitting_meV": 0, "conduction_spin_splitting_coefficient_α_eV_Å": 0}, "structure": {"cell": {"a": 5.878, "b": 5.476, "c": 5.407}, "sites": [["N", "4c", 0.1313, 0.25, 0.099], ["N", "4c", 0.1291, 0.25, 0.8909], ["O", "4c", 0.1321, 0.25, 0.3175]], "relaxed_in": "r²SCAN+rVV10", "starting_structure": "a calculated one from the Materials Project"}, "ground_state": {"method": "r²SCAN+rVV10", "program": "dft", "energy_above_hull_meV_per_atom": 194, "magnetic_order": "none"}, "notes_on_the_results": {"notes": ["Without the coupling, neither edge is a threefold level that lies clear of the other bands, so no split-off energy is given.", "The remaining notes are on the crystal's structure and ground state.", "The crystal's relaxation moved far from the starting structure.", "Another structure of this formula, one from the Materials Project in space group P2_13, lies 17 meV per atom below the crystal."]}, "run_times": {"this_property": ["r²SCAN single point, 2 runs (12 atoms): 4 s (54 k-points) and 5 s (240 k-points) on 4 vCPUs.", "r²SCAN single point with band energies, 3 runs (12 atoms, 54 k-points): from 4 s (bands at 23 k-points) to 13 s (bands at 93 k-points) on 4 vCPUs, summing to 22 s.", "r²SCAN+SOC single point with band energies (12 atoms, 54 k-points, with a search for the band edges over many further k-points): 10 s on 16 vCPUs (Intel Xeon).", "Together these used 4.7 vCPU-minutes."]}}